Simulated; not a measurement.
{"formula": "Cs6VF12", "space_group": "R-3", "property": "relaxed structure and formation energy", "method": {"name": "r²SCAN", "program": "dft", "known_error": "On oxides and halides in our tests, it missed measured formation enthalpies by 0.07 eV per atom and volumes by 1% on average. Its competing phases and elements may have used any of our builds. Put on one zero, their energies agreed within 0.13 meV per atom in nine of ten, but about one magnetic run in fifty ended in another state."}, "notes": ["A learned potential took the relaxation's first steps, and DFT finished it. No distortion of lower symmetry was looked for, except any that an order of spins or orbitals brings, so the crystal may be unstable against one.", "The hull is built from a list of measured and predicted phases of these elements, in the same method. Most of those were relaxed by a learned potential and then loosely by DFT, which in a few left the potential's cell as it was.", "In our tests the cohesive energies of 22 transition metals missed by 0.4 eV per atom on average, and a compound carries its elements' errors in proportion.", "The states at the Fermi level are averaged over about 0.1 eV.", "A label such as F1 counts that element's sites, in the structure's order.", "The formation energy is relative to bcc Cs, bcc V and F₂ molecules.", "Our list of phases has no other structure of this formula, so none was compared.", "r²SCAN can give a metal moments that are too large, or that the real one lacks, and can choose the wrong order."], "caution": "Some of these results are doubtful; see the notes after them.", "structure": {"cell": {"a": 12.737, "c": 11.474}, "sites": [["Cs", "18f", 0.0258, 0.2317, 0.6502], ["V", "3a", 0, 0, 0], ["F", "18f", 0.0187, 0.1228, 0.9106], ["F", "18f", 0.019, 0.2257, 0.397]], "relaxed_in": "r²SCAN", "before_relaxation": {"source": "a calculated one from the Alexandria database", "space_group": "R-3", "cell": {"a": 12.844, "c": 11.656}, "sites": [["Cs", "18f", 0.026, 0.2321, 0.6491], ["V", "3a", 0, 0, 0], ["F", "18f", 0.0178, 0.1239, 0.9101], ["F", "18f", 0.0185, 0.2262, 0.3968]]}}, "values": {"formation_energy_eV_per_atom": -2.779, "energy_above_hull_meV_per_atom": 58, "cohesive_energy_eV_per_atom": 3.8, "band_gap_eV": 0.0, "states_at_fermi_level_per_eV_per_atom": 0.42, "unenhanced_sommerfeld_coefficient_mJ_per_K2_per_mol_of_atoms": 0.99, "density_g_per_cm3": 3.33, "volume_Å3_per_atom": 28.28, "magnetic_order": "ferromagnetic", "kind_of_order_is_decided_in_this_method": false, "net_moment_μB_per_formula_unit": 1.0, "dimensions_of_bonding": 3, "is_polar": false, "nearest_neighbours_Å": {"V–F": 1.78, "Cs–F": 2.77}, "neighbours": {"Cs": "6 F (4 at 2.77 to 2.91, 1 at 3.28 and 1 at 3.75 Å) [1 more F at 4.02 Å]", "V": "6 F at 1.78 Å [VF₆ octahedron]", "F1": "1 V at 1.78 Å and 2 Cs at 3.28 and 3.75 Å", "F2": "4 Cs at 2.77 to 2.91 Å"}, "lowest_mixture_of_other_formulas": [{"formula": "CsF", "space_group": "Fm-3m", "share_of_atoms": 0.421, "formation_energy_eV_per_atom": -2.856, "structure_is_from": "the Materials Project"}, {"formula": "CsVF6", "space_group": "R-3", "share_of_atoms": 0.421, "formation_energy_eV_per_atom": -3.112, "structure_is_by_analogy": true}, {"formula": "CsF2", "space_group": "I4/mmm", "share_of_atoms": 0.158, "formation_energy_eV_per_atom": -2.049, "structure_is_from": "Alexandria"}], "energy_above_that_mixture_meV_per_atom": 58}, "notes_on_the_results": {"notes": ["The relaxed crystal is itself among the listed phases, one from Alexandria.", "The magnetic order is undecided, since the lowest states are too close to rank with confidence.", "Any gap is under 0.05 eV. Its Fermi level lies about 0.1 eV below a gap of about 1.0 eV, with 1 hole between them for every 19 atoms. The crystal's carriers and moments are those of holes in its anions' p bands. A functional without exact exchange spreads such holes too far, and so can a hybrid on the same symmetric structure. A real crystal would probably trap them, on single anions or in bonds between two, and not be a magnetic metal."]}, "run_times": {"relaxation_and_ground_state": ["The learned potential PET-OMat, first guess at the structure, which DFT may not use (19 atoms): 9 s on 4 vCPUs (Intel Xeon).", "r²SCAN single point, 3 runs (spin-polarised): from 14 s (19 atoms, 3×3×3 k-mesh) to 2.0 min (38 atoms, 80 k-points) on 4 vCPUs, summing to 3.6 min.", "r²SCAN relaxation (19 atoms, 100 k-points, spin-polarised, 5 steps): 4 s on one H100 GPU.", "r²SCAN single point (19 atoms, 4×4×4 k-mesh, light settings): 27 s on 4 vCPUs (Intel Xeon).", "r²SCAN single point, 12 runs (spin-polarised): from 12 s (19 atoms, 4×4×4 k-mesh, light settings) to 2.2 min (38 atoms, 32 k-points, light settings) on 16 vCPUs (Intel Xeon), summing to 11 min.", "r²SCAN single point with band energies (19 atoms, 160 k-points, bands at 93 k-points, spin-polarised): 27 s on 16 vCPUs (AMD EPYC).", "r²SCAN single point with band energies (19 atoms, 160 k-points, bands at 31 k-points, spin-polarised): 94 s on 4 vCPUs (Intel Xeon Platinum 8488C).", "Together these used 3.4 vCPU-hours and 4 s of an H100."]}}